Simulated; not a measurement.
{"formula": "MnNi2AuN", "space_group": "P4/mmm", "property": "optical response and colour of a metal", "method": {"name": "r²SCAN", "program": "dft", "known_error": "In our tests on 21 metals, its reflectance near 633 nm missed the measured one by 4 percentage points in the median, but by 19 to 28 in copper, TiN and AuAl₂, and in an earlier test by 38 in VN."}, "notes": ["The spectrum is that of independent particles, without local fields or spin–orbit coupling. The free electrons' damping isn't calculated, but taken as 0.1 eV. The transitions between bands are smeared by 0.1 eV, and their lifetimes, which would smooth peaks and dips, are left out.", "A reflectance is a flat surface's at normal incidence, and the colour is that of its mirror reflection in daylight. They and ε are means over polarisations. The film is free-standing and has that mean ε, and the sunlight is AM1.5G. The sphere is far smaller than the wavelength, and a value for a range is a mean over photon energy.", "r²SCAN puts the filled d bands of Au too high, so any transitions from them begin too low, in a true metal by some tenths of an eV. These are the figures of the magnetic order that is given, and can change much with that order. The plasma energy and colour can be far off if the moments are false.", "The lowest plasmon is taken as the first energy at which ε₁ rises through zero with an ε₂ under 2, or under 5 if that zero is sharp.", "The remaining notes are on the crystal's structure and ground state.", "r²SCAN can give a metal moments that are too large, or that the real one lacks, and can choose the wrong order."], "values": {"unscreened_plasma_energy_of_free_electrons_eV": 2.93, "polarisation_of_plasmon_and_onset": "across c", "lowest_plasmon_eV": null, "interband_onset_eV": null, "reflectance_percent": {"450 nm": 47, "550 nm": 48, "633 nm": 48, "650 nm": 48}, "permittivity_at_633_nm": {"ε1": 4.5, "ε2": 18}, "interband_ε2": {"0.5 eV": 39, "0.75 eV": 30, "1 eV": 28, "1.25 eV": 24, "1.5 eV": 22, "2 eV": 18, "3 eV": 12, "5 eV": 8.6}, "colour_CIELAB": {"L*": 75, "a*": 0, "b*": 2, "C*": 2}, "sunlight_absorbed_by_an_opaque_piece_percent": 49, "daylight_through_a_10_nm_film_percent": 26, "width_of_hyperbolic_range_eV": null, "absorption_of_a_small_sphere_in_water_um2_per_um3": {"400 to 700 nm": 15, "700 to 1350 nm": 5.5}, "mean_interband_ε2_from_800_to_2500_nm": 28}, "structure": {"cell": {"a": 3.844, "c": 3.924}, "sites": [["Mn", "1a", 0, 0, 0], ["Ni", "2e", 0, 0.5, 0.5], ["Au", "1c", 0.5, 0.5, 0], ["N", "1b", 0, 0, 0.5]], "relaxed_in": "r²SCAN", "starting_structure": "a calculated one from the Open Quantum Materials Database"}, "ground_state": {"method": "r²SCAN", "program": "dft", "energy_above_hull_meV_per_atom": 0, "magnetic_order": "antiferromagnetic"}, "notes_on_the_results": {"notes": ["The DFT code found the electrons' ground state again for the spectrum, with its own PAW datasets, at the structure that an earlier build had relaxed. The spectrum's ε₁ includes, at each photon energy, the part from the empty bands above those that are summed, and from the atoms' cores where their datasets allow that.", "The free electrons' plasma energy is 2.93 eV (3.3 across c and 1.9 along c). The plasmon is given for light polarised across c, where the crystal conducts best. That polarisation's ε₁ first rises through zero at 0.83 eV, but with an ε₂ of 25 that is too damped to count as a plasmon. That polarisation has no plasmon up to 24 eV.", "For light polarised across c, the ε₂ of the transitions between bands is already over 1 at 0.3 eV, the lowest energy that is looked at, so no onset is given.", "At 633 nm, depending on the polarisation, the reflectance runs from 46 to 50%, a contrast of 4 points.", "The absorption of a small sphere of it in water has no strong, clear peak between 0.5 and 5 eV, but rises to 55 μm² per μm³ by 5 eV. The sphere's plasmon needs ε₁ near −3.5 and a small ε₂.", "From 0.3 eV, the lowest energy that is looked at, to 0.90 eV, ε₁ is negative for one polarisation and positive for another, and that is the widest of several such stretches. But to count as hyperbolic it has to be larger in size than ε₂ in both, and no such range is 0.05 eV wide. Within that stretch it comes nearest at 0.45 eV, where ε is −30 + 51i across c and 26 + 48i along c.", "The order of its spins splits polarisations that the structure makes alike, so its contrast between polarisations and any hyperbolic range may owe something to that order, and aren't given as values."]}, "run_times": {"this_property": ["r²SCAN single point with independent-particle optics (10 atoms, 800 k-points, 70 empty bands, k·p interpolation between 400 of the k-points, spin-polarised): 84 s on 16 vCPUs (Intel Xeon)."]}}